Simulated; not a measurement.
{"material": "an amorphous solid of 35.0% As, 65.0% Se by atoms", "nominal_atomic_percent": {"As": 35.0, "Se": 65.0}, "how_its_cells_were_made": "A learned potential (a NEP) cooled 6 melts of about 99 atoms (starting temperature 1200 K) at 0.7 K/ps, under 0.3 GPa, and another, PET-MAD, annealed them. VASP, in r²SCAN+rVV10 without spin, then relaxed each glass's atoms and volume at 0 K. The melts were cooled under a load, which was chosen to bring six trial glasses near their measured densities. So fast a quench leaves more disorder than a real glass has, and the composition may really crystallise or unmix.", "cells": 6, "density": {"method": "The volume that VASP's r²SCAN+rVV10 gave after the learned potential's quench.", "known_error": "It was about 4% under the measured density in 32 chalcogenide glasses and films.", "g_per_cm3": 4.41}, "thermal_conductivity": {"method": "Calculated by the harmonic theory of Allen and Feldman, in r²SCAN+rVV10 without spin, by our plane-wave PAW DFT code. That relaxed each cell's atoms again at its volume, to 0.003 eV/Å, and found its force constants by perturbation theory, at 300 eV and Γ. They were interpolated to 4×4×4 wavevectors, with the long-ranged forces of the Born charges. Those forces are left out in cells 1 and 3, where the filled and empty levels at that k-point, which may be a defect's, lie within 0.5 eV, and the levels there are smeared by 0.05 eV. A mode's diffusivity sums its couplings to the others by the heat flux, and we gave that sum's delta function a Gaussian's standard deviation of 0.36 to 0.39 meV, which is four spacings of the lower half of the modes. The modes have Bose–Einstein statistics, and the structure is frozen at every temperature. Anharmonicity, the long free paths of sound waves, any electrons' heat and a film's interfaces are left out.", "known_error": "It usually reads low, and it failed its check on changes. For about 35 chalcogenide glasses and films at room temperature, it gave a median of about 0.75 of the measured value, and 0.6 to 1.15 for eight in ten. Most bulk selenides read about 0.7, as did Ge₂Sb₂Te₅, the best-measured film, while one laboratory's films and two Te-rich glasses mostly read high. It followed the changes among bulk Ge–Ga–Se glasses, but among like tellurides it did worse than assuming none. Other temperatures are unchecked, and many such glasses soften or crystallise below 600 K.", "numerical_tests": "In tests on about ten chalcogenide cells, another k-point moved the value at 300 K by up to 4%, and the recommended 500 eV by about 1% at most. Leaving out the Born charges' forces lowered it by 2 to 6%. VASP's force constants, with our own sum, gave 7% more in one cell. Twice the atoms moved GeSe₂'s by −1 ± 3%.", "cautions": ["Some of these results are doubtful; see the notes after them."], "at_300_k_w_per_m_k": 0.155, "its_standard_error_over_the_cells": 0.004, "by_cell_at_300_k_w_per_m_k": {"1": 0.153, "2": 0.167, "3": 0.16, "4": 0.139, "5": 0.156, "6": 0.158}, "thermal_diffusivity_at_300_k_mm2_per_s": 0.115, "by_temperature_w_per_m_k": {"100 K": 0.139, "150 K": 0.148, "200 K": 0.152, "250 K": 0.154, "300 K": 0.155, "400 K": 0.157, "500 K": 0.157, "600 K": 0.158}, "notes_on_the_results": {"cautions": ["In cell 6, some interpolated modes away from Γ are imaginary, and are left out."]}}, "minimum_thermal_conductivity": {"method": "Cahill and Pohl's formula, for comparison, with the speeds of sound from Voigt's averages of VASP's r²SCAN+rVV10 elastic constants. For those a learned potential proposed how the ions follow a strain.", "known_error": "It reads high. For about 35 chalcogenides, the value at 300 K was a median 1.3 times the measured one, and 1.1 to 2.1 for eight in ten. Such cells' Young's moduli average about 14% under the measured ones, so the speeds are probably a little low.", "longitudinal_and_transverse_speeds_km_per_s": [2.17, 1.14], "at_300_k_w_per_m_k": 0.26, "at_high_temperature_w_per_m_k": 0.26}, "thermodynamics": {"method": "Our harmonic sums over the same r²SCAN+rVV10 modes of our DFT code, at constant volume.", "known_error": "They weren't checked against measurements. They leave out anharmonicity, expansion, the glass transition and the configurational entropy.", "heat_capacity_j_per_g_k": {"100 K": 0.226, "150 K": 0.268, "200 K": 0.289, "250 K": 0.3, "300 K": 0.306, "400 K": 0.312, "500 K": 0.316, "600 K": 0.317}, "vibrational_entropy_at_300_k_j_per_k_and_mole_of_atoms": 42.2, "zero_point_energy_mev_per_atom": 25.8}, "vibrations": {"method": "Our sums over the same harmonic r²SCAN+rVV10 modes and Allen–Feldman diffusivities of our DFT code, with the cells pooled. A participation ratio is 1 where all atoms share a mode's energy equally.", "known_error": "They weren't checked against measurements. In four cells of various glasses, VASP's wavenumbers agreed within about 5 cm⁻¹ (root mean square). So small a cell describes the lowest band poorly, and overstates a localised mode's participation ratio.", "columns": ["per cent of the modes", "their mean diffusivity in mm²/s", "per cent of the conductivity at 300 K", "their mean participation ratio at Γ", "per cent of the infrared intensity at Γ, by the Born charges of cells 2, 4, 5 and 6"], "by_wavenumber_per_cm": {"0 to 20": [3.1, 0.403, 11.3, 0.41, 0.1], "20 to 40": [9.6, 0.276, 24.2, 0.49, 0.9], "40 to 60": [11.3, 0.201, 20.6, 0.48, 1.4], "60 to 80": [10.5, 0.156, 14.8, 0.45, 2.1], "80 to 100": [9.6, 0.114, 9.9, 0.41, 2.5], "100 to 120": [9.1, 0.083, 6.7, 0.37, 2.8], "120 to 140": [5.4, 0.037, 1.8, 0.24, 2.2], "140 to 160": [2.6, 0.011, 0.2, 0.1, 2.3], "160 to 180": [0.4, 0.011, 0.0, 0.05, 1.4], "180 to 200": [1.7, 0.016, 0.2, 0.07, 11.3], "200 to 220": [6.6, 0.041, 2.3, 0.19, 33.6], "220 to 240": [10.2, 0.041, 3.5, 0.26, 21.4], "240 to 260": [10.1, 0.031, 2.5, 0.24, 9.0], "260 to 280": [8.7, 0.029, 2.0, 0.2, 7.9], "280 to 300": [1.1, 0.014, 0.1, 0.1, 1.3]}}, "dielectric_response": {"method": "Perturbation theory in r²SCAN+rVV10 by our DFT code, on one shifted k-point, with the ions' part from the harmonic modes at Γ. One soft mode can dominate that part in a cell, so these are medians over cells 2, 4, 5 and 6.", "known_error": "These weren't checked against measurements, and defect levels in a quenched cell's gap can inflate them. In 99 chalcogenide cells the electronic constant was a median 6% above that of a method in VASP, and the static one 9%. In cell 6, the program warned that the k-points may be too few for this response.", "electronic_dielectric_constant": 8.36, "static_dielectric_constant": 12.2, "mean_born_charges_e": {"As": 1.78, "Se": -0.96}}, "run_times": ["melt and quench on a learned NEP in LAMMPS, and an anneal on PET-MAD-S 1.6, 6 runs (97 to 102 atoms): 951 to 1,252 s each on 4 vCPUs (AMD EPYC).", "r²SCAN+rVV10 relaxation, perturbation theory and Allen–Feldman sums in our DFT code, 2 runs (97 to 102 atoms): 938 to 1,309 s each on 16 vCPUs (AMD EPYC).", "r²SCAN+rVV10 relaxation, perturbation theory with a field and Allen–Feldman sums in our DFT code, 4 runs (98 to 102 atoms): 961 to 1,216 s each on 16 vCPUs (AMD EPYC)."]}